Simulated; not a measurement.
{"formula": "Pb2O(OH)I", "space_group": "C2/m", "property": "Seebeck coefficient against doping and temperature", "of": {"carriers": "holes"}, "method": {"name": "Boltzmann equation at a constant relaxation time, on HSE06's bands with spin–orbit coupling, as our own script fitted them to its levels and r²SCAN's", "program": "The DFT code and BoltzTraP2 26.3.1", "known_error": "In our only tests with gaps over 1 eV in r²SCAN, on three oxides and TiCoSb, whose gaps reach 2.2 eV, it fell short of all 14 measured coefficients, typically by a third."}, "notes": ["BoltzTraP2 interpolated the bands from 250 k-points that symmetry leaves distinct, and misses further points near the edges by about 1 meV.", "Each mass is that of one parabolic band with as many holes and the same conductivity or Seebeck coefficient.", "While one sign of carrier conducts, the coefficient depends on how the relaxation time changes with energy, and not on its length. The second set of values has scattering in proportion to the density of states, which in doped crystals missed measurements by more, nearly always falling short, and sometimes had the wrong sign.", "The highest power factor is sought among the dopings of 10¹⁷ to 10²¹ per cm³ that give the coefficient the carriers' own sign, and leave the Fermi level within 0.5 eV of the gap.", "Doping only moves the Fermi level in the static crystal's bands, which is crude at 10²¹ per cm³. Phonon drag and polarons are left out, and whether the crystal can be so doped or so heated isn't calculated.", "The remaining notes are on the crystal's structure and ground state.", "The gap in r²SCAN+rVV10 is typically 20 to 30% too narrow, by our tests.", "With spin–orbit coupling a gap in r²SCAN+rVV10 is usually too narrow, so it needn't be nearer the real one than the gap without."], "caution": "Some of these results are doubtful; see the notes after them.", "values": {"net_doping_per_cm3": [1e+18, 1e+19, 1e+20, 1e+21], "seebeck_coefficient_microvolt_per_K": {"300 K": [635, 436, 240, 71], "600 K": [706, 508, 310, 123], "900 K": [747, 549, 351, 158]}, "seebeck_coefficient_with_scattering_by_density_of_states_microvolt_per_K": {"300 K": [610, 412, 216, 51], "600 K": [673, 475, 277, 85], "900 K": [711, 512, 314, 120]}, "seebeck_coefficient_by_axis_microvolt_per_K": {"best conducting": {"300 K": [638, 440, 243, 72], "600 K": [706, 508, 310, 118], "900 K": [742, 543, 345, 149]}, "second": {"300 K": [596, 398, 199, 49], "600 K": [703, 505, 312, 189], "900 K": [803, 605, 411, 242]}, "third": {"300 K": [631, 433, 236, 63], "600 K": [724, 526, 330, 162], "900 K": [790, 592, 395, 213]}}, "conductivity_over_relaxation_time_1e18_per_ohm_m_s": {"300 K": [0.025, 0.25, 2.4, 22], "600 K": [0.022, 0.22, 2.2, 20], "900 K": [0.019, 0.19, 1.9, 17]}, "conductivity_over_relaxation_time_by_axis_1e18_per_ohm_m_s": {"best conducting": {"300 K": [0.067, 0.67, 6.6, 63], "600 K": [0.061, 0.61, 6.1, 55], "900 K": [0.052, 0.52, 5.1, 45]}, "second": {"300 K": [0.0053, 0.052, 0.49, 2.3], "600 K": [0.0037, 0.037, 0.36, 3.0], "900 K": [0.0036, 0.036, 0.36, 3.7]}, "third": {"300 K": [0.002, 0.02, 0.2, 1.7], "600 K": [0.0019, 0.019, 0.19, 1.8], "900 K": [0.0019, 0.019, 0.19, 1.8]}}, "fermi_level_below_the_valence_band_top_eV": {"300 K": [-0.14, -0.08, -0.01, 0.11], "600 K": [-0.32, -0.2, -0.07, 0.09], "900 K": [-0.52, -0.34, -0.16, 0.05]}, "conductivity_mass_in_electron_masses": {"300 K": [1.1, 1.1, 1.2, 1.3], "600 K": [1.3, 1.3, 1.3, 1.4], "900 K": [1.5, 1.5, 1.5, 1.7]}, "seebeck_mass_in_electron_masses": {"300 K": [3.0, 3.0, 2.9, 2.4], "600 K": [2.6, 2.6, 2.6, 2.3], "900 K": [2.4, 2.4, 2.4, 2.2]}, "highest_power_factor_over_relaxation_time_1e10_W_per_m_K2_s": {"300 K": 17, "600 K": 33, "900 K": 43}, "doping_at_that_power_factor_per_cm3": {"300 K": 3e+20, "600 K": 5e+20, "900 K": 8e+20}, "seebeck_coefficient_at_that_power_factor_microvolt_per_K": {"300 K": 159, "600 K": 170, "900 K": 180}, "gap_of_these_bands_eV": 2.5}, "structure": {"cell": {"a": 15.592, "b": 4.112, "c": 9.867, "beta": 109.09}, "sites": [["Pb", "4i", 0.1657, 0, 0.0479], ["Pb", "4i", 0.176, 0, 0.6501], ["O", "4i", 0.2429, 0, 0.3289], ["O", "4i", 0.2482, 0, 0.8898], ["H", "4i", 0.1839, 0, 0.3429], ["I", "4i", 0.0115, 0, 0.2737]], "relaxed_in": "r²SCAN+rVV10", "starting_structure": "a calculated one from the Materials Project"}, "ground_state": {"method": "r²SCAN+rVV10", "program": "dft", "energy_above_hull_meV_per_atom": 116, "magnetic_order": "none"}, "notes_on_the_results": {"notes": ["The bands are r²SCAN's, corrected by a fit to HSE06's own levels at 37 k-points. Near the edges the fit misses a point that is left out of it by about 2 meV, on average.", "The bands have a gap of 2.50 eV, against a gap of 1.99 eV in r²SCAN with spin–orbit coupling.", "Within 0.3 eV of their top, the valence bands have maxima at Γ (one valley), at the zone-boundary point k = (1, 0, −0.5) (one valley, 0.04 eV lower) and at the zone-boundary point k = (0.5, 0.5, 0) (2 valleys, 0.20 eV lower). Here k is in the reciprocal axes of the conventional cell. Valleys with a barrier of under 15 meV between them count as one.", "The values without an axis are for grains of all orientations side by side. In so low a symmetry the axes are the conductivity's principal ones, which are found anew at each doping and temperature. It can conduct under 5% as well along the second and along the third as it does at best, so the coefficient there is of little use.", "The remaining notes are on the crystal's structure and ground state.", "Started from a learned potential's guess instead, DFT relaxes the crystal into another form, with space group C2/m and 25.16 Å³ per atom, which is 6 meV per atom lower, and which the energy above the hull doesn't count."]}, "run_times": {"this_property": ["r²SCAN single point, 2 runs (12 atoms): 9 s (36 k-points) and 18 s (135 k-points) on 4 vCPUs (AMD EPYC).", "r²SCAN single point with band energies (12 atoms, 36 k-points, bands at 86 k-points): 14 s on 16 vCPUs (AMD EPYC).", "r²SCAN single point with band energies (12 atoms, 36 k-points, bands at 38 k-points): 14 s on 4 vCPUs (AMD EPYC).", "r²SCAN+SOC single point with band energies, 6 runs (12 atoms, 36 k-points): from 6 s (bands at 7 k-points) to 39 s (bands at 73 k-points) on 16 vCPUs, summing to 2.3 min.", "Gaussian-process model of a hybrid's correction to the bands, 3 runs: 1 to 2 s each on 4 vCPUs (AMD EPYC), summing to 5 s.", "HSE06+SOC single point with band energies, 2 runs (12 atoms, 16 k-points, light settings): 66 s (bands at 12 k-points) and 76 s (bands at 18 k-points) on 16 vCPUs (AMD EPYC).", "BoltzTraP2, band interpolation and Boltzmann transport (12 atoms, 9 bands, 250 irreducible k-points): 6 s on 4 vCPUs (AMD EPYC).", "BoltzTraP2, band interpolation and search for valleys (12 atoms, 9 bands, 250 irreducible k-points): 3 s on 4 vCPUs (AMD EPYC).", "Together these used 82 vCPU-minutes."]}}